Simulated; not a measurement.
{"formula": "LiCd4Ge5O14(OH)", "space_group": "P-1", "property": "orbital make-up of the electronic states", "method": {"name": "r²SCAN, with Löwdin's projections of the states", "program": "our DFT code", "known_error": "In our tests on 61 crystals, our DFT code and VASP agreed within 0.05 eV on a centre and 1 point on a share nine times in ten, but another choice of orbitals often changes a share by 10 to 60% of itself, and typically moves a centre by 0.1 eV, or by 0.3 for an early metal's d and 0.7 for a metal's p."}, "notes": ["Our DFT code projects the states on free atoms' orbitals, made orthogonal by Löwdin's method, and our own script averages over energy, so counts and shares are approximate.", "A shell's centre is the mean energy of the middle 80% of its filled states, over all its element's atoms, and its marks are the means around their 10% and 90% points. Its count includes its share of the bonds, so a formally empty shell has one too.", "What a shell has below the lowest energy that is counted, as in the 2s bands of N, O and F, is left out, so its count can be short.", "In our tests against measurement (in arXiv:1505.05245 and arXiv:2007.11150), r²SCAN put the d states of Zn and Cd 1.6 to 3.2 eV too high.", "Energies are from the valence-band top, and states are counted down to −12 eV, or −17 for Cd 4d and Ge 4s. A shell may have gaps between its marks, so its centre is a mean and needn't be a level. Weight in a distant band can pull a mark far out, and the centre too.", "The shares of the highest filled and the lowest empty state are means over any states that are degenerate with them. Those within 0.3 eV can differ, since a flatter band nearby can outweigh that state.", "The remaining notes are on the crystal's structure and ground state.", "The gap in r²SCAN is typically 20 to 30% too narrow, by our tests."], "caution": "Some of these results are doubtful; see the notes after them.", "structure": {"cell": {"a": 7.078, "b": 7.943, "c": 12.288, "alpha": 105.49, "beta": 93.08, "gamma": 94.44}, "sites": [["Li", "2i", 0.1766, 0.364, 0.4047], ["Cd", "2i", 0.225, 0.7561, 0.9808], ["Cd", "2i", 0.3156, 0.9634, 0.2646], ["Cd", "2i", 0.3673, 0.1824, 0.5568], ["Cd", "2i", 0.4458, 0.4037, 0.8504], ["Ge", "2i", 0.0708, 0.5259, 0.1743], ["Ge", "2i", 0.141, 0.7236, 0.4436], ["Ge", "2i", 0.2061, 0.9912, 0.7738], ["Ge", "2i", 0.2792, 0.1812, 0.0418], ["Ge", "2i", 0.3946, 0.6441, 0.6479], ["O", "2i", 0.0086, 0.0049, 0.3038], ["O", "2i", 0.0646, 0.208, 0.4957], ["O", "2i", 0.0805, 0.5448, 0.3216], ["O", "2i", 0.1035, 0.2977, 0.1192], ["O", "2i", 0.1444, 0.0662, 0.913], ["O", "2i", 0.1519, 0.4731, 0.8895], ["O", "2i", 0.235, 0.5885, 0.5245], ["O", "2i", 0.2449, 0.6756, 0.1506], ["O", "2i", 0.2724, 0.7765, 0.7597], ["O", "2i", 0.3162, 0.886, 0.4368], ["O", "2i", 0.3393, 0.0109, 0.0956], ["O", "2i", 0.3806, 0.1199, 0.7316], ["O", "2i", 0.4023, 0.2387, 0.3787], ["O", "2i", 0.4411, 0.4524, 0.6788], ["O", "2i", 0.4658, 0.3237, 0.0242], ["H", "2i", 0.0216, 0.0814, 0.3878]], "relaxed_in": "r²SCAN", "starting_structure": "a calculated one from the Materials Project"}, "values": {"filled_shells": {"Cd 4d": {"electrons_per_atom": 9.9, "centre_eV": -5.87, "lower_mark_eV": -6.5, "upper_mark_eV": -4.0}, "Ge 4s": {"electrons_per_atom": 0.5, "centre_eV": -7.28, "lower_mark_eV": -8.8, "upper_mark_eV": -4.3}, "Ge 4p": {"electrons_per_atom": 1.0, "centre_eV": -4.11, "lower_mark_eV": -6.6, "upper_mark_eV": -1.9}, "O 2p": {"electrons_per_atom": 5.1, "centre_eV": -2.44, "lower_mark_eV": -6.1, "upper_mark_eV": -0.5}, "H 1s": {"electrons_per_atom": 0.3, "centre_eV": -6.48, "lower_mark_eV": -8.5, "upper_mark_eV": -4.2}}, "shares_within_0.3_eV_of_the_valence_band_top_percent": {"O 2p": 87, "Cd 4d": 10, "Ge 4p": 1, "the rest": 2}, "shares_within_0.3_eV_of_the_conduction_band_bottom_percent": {"Ge 4s": 18, "O 2p": 9, "Ge 4p": 1, "H 1s": 1, "the rest": 71}, "shares_of_the_highest_filled_state_percent": {"O 2p": 87, "Cd 4d": 11, "the rest": 2}, "shares_of_the_lowest_empty_state_percent": {"Ge 4s": 19, "O 2p": 5, "H 1s": 1, "the rest": 75}}, "ground_state": {"method": "r²SCAN", "program": "our DFT code", "energy_above_hull_meV_per_atom": 1, "magnetic_order": "none"}, "notes_on_the_results": {"notes": ["The rest of the states lies in shells that aren't named, such as most elements' outer s, or in no orbital, as between the atoms. At the conduction-band bottom it is so large that the named shells are a poor description. Most metals' empty p shells aren't projected on, so their neighbours' counts and shares take in part of that weight."]}, "run_times": {"this_property": ["Our DFT code, r²SCAN single point with density of states (52 atoms, 48 k-points, 320-point k-mesh for the density of states): 6.1 min on 16 vCPUs (Intel Xeon)."]}}